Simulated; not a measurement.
{"formula": "ZnSiO3", "space_group": "R-3", "property": "lattice thermal conductivity", "of": {"temperature_K": 600}, "method": {"name": "the phonons' Boltzmann equation with three-phonon, four-phonon and isotope scattering, and wave-like tunnelling between branches, on forces from r²SCAN", "program": "The DFT code, phono3py 4.13 and FourPhonon 1.3, with our own scripts for the force constants", "known_error": "In our test of r²SCAN near 300 K on 44 crystals that are bonded in three dimensions, it lay typically 13% above single crystals' measured values and 50% above polycrystals', and one in ten was off by a factor of 2."}, "notes": ["The crystal is taken as perfectly ordered, and any mixing of its elements on one kind of site, as in a solid solution, would usually lower the conductivity, and greatly if their masses differ widely.", "The conductivity is a mean over directions, for the perfect lattice as it is at 0 K, whether or not that survives to this temperature.", "The force constants were fitted to the forces in 142 randomly displaced supercells, with Born charges found by perturbation theory with r²SCAN.", "The strongest bonds set the cubic forces' share, which says little of a loosely held atom.", "The carriers' medians are weighted by the heat that each mode carries, and that of the free path needn't be the product of the other two. These medians follow whichever modes still carry the heat, so more scattering can raise them.", "Branches are counted from the lowest at each wavevector.", "The phonons' mesh has 1,089 wavevectors, and a listed mode's share of the heat is that of all its equivalent wavevectors together. The modes nearest Γ also stand for the longer waves that the mesh misses, so their shares, and those of the lowest frequencies, depend on the mesh.", "Tunnelling between branches is in the conductivity, and is left out of the shares of the heat and of the medians.", "The grains' walls are taken to scatter every phonon. The values by axis within one grain have the bulk crystal's tunnelling.", "Wavevectors q are in the reciprocal axes of the conventional cell.", "The remaining notes are on the crystal's structure and ground state.", "The gap in r²SCAN is typically 20 to 30% too narrow, by our tests."], "structure": {"cell": {"a": 4.748, "c": 13.774}, "sites": [["Zn", "6c", 0, 0, 0.132], ["Si", "6c", 0, 0, 0.3397], ["O", "18f", 0.0091, 0.3816, 0.9281]], "relaxed_in": "r²SCAN", "starting_structure": "a calculated one from the Open Quantum Materials Database"}, "values": {"conductivity_W_per_m_K": 6.2, "conductivity_by_axis_W_per_m_K": {"a": 7.3, "b": 7.3, "c": 4.0}, "isotopically_pure_conductivity_W_per_m_K": 6.2, "conductivity_in_100_nm_grains_W_per_m_K": 5.1, "conductivity_by_axis_within_one_100_nm_grain_W_per_m_K": {"a": 6.0, "b": 6.0, "c": 3.2}, "frequency_below_which_heat_is_carried_in_100_nm_grains_cm-1": {"50%": 112, "90%": 529}, "percent_of_heat_by_the_lowest_three_branches_in_100_nm_grains": 61, "lattice_thermal_diffusivity_mm2_per_s": 1.5, "isochoric_heat_capacity_MJ_per_m3_K": 4.1, "heat_carriers": {"median_free_path_nm": 15, "median_speed_km_per_s": 4.3, "median_lifetime_ps": 3.2, "percent_of_heat_capacity_that_carries_half_the_heat": 0.85}, "frequency_below_which_heat_is_carried_cm-1": {"50%": 94, "90%": 476}, "percent_of_heat_by_frequency_cm-1": {"0 to 100": 55, "100 to 200": 22, "200 to 300": 6, "300 to 400": 5, "400 to 500": 4, "500 to 600": 4, "600 to 700": 3, "over 700": 2}, "percent_of_heat_by_branch": {"1": 21, "2": 29, "3": 19, "4": 3, "5": 3, "6": 3, "7 to 30": 22}, "modes_that_carry_the_most_heat": [{"branch": 3, "at": "q = (1/11, 0, 0)", "equivalent_wavevectors": 6, "frequency_cm-1": 68, "speed_km_per_s": 8.9, "lifetime_ps": 11, "percent_of_heat": 7.2}, {"branch": 2, "at": "q = (1/11, 0, 0)", "equivalent_wavevectors": 6, "frequency_cm-1": 38, "speed_km_per_s": 5.2, "lifetime_ps": 27, "percent_of_heat": 5.7}, {"branch": 2, "at": "q = (1/11, 0, 1/3)", "equivalent_wavevectors": 6, "frequency_cm-1": 55, "speed_km_per_s": 5.1, "lifetime_ps": 14, "percent_of_heat": 2.8}, {"branch": 2, "at": "q = (0, 1/11, 1/3)", "equivalent_wavevectors": 6, "frequency_cm-1": 55, "speed_km_per_s": 4.8, "lifetime_ps": 15, "percent_of_heat": 2.7}, {"branch": 3, "at": "q = (0, 0, 1/3)", "equivalent_wavevectors": 2, "frequency_cm-1": 63, "speed_km_per_s": 7.7, "lifetime_ps": 9.8, "percent_of_heat": 2.0}, {"branch": 3, "at": "q = (1/11, 0, 1/3)", "equivalent_wavevectors": 6, "frequency_cm-1": 82, "speed_km_per_s": 7.6, "lifetime_ps": 4.3, "percent_of_heat": 1.9}, {"branch": 1, "at": "q = (0, 1/11, 1/3)", "equivalent_wavevectors": 6, "frequency_cm-1": 49, "speed_km_per_s": 5.1, "lifetime_ps": 9.6, "percent_of_heat": 1.9}, {"branch": 1, "at": "q = (1/11, 0, 1/3)", "equivalent_wavevectors": 6, "frequency_cm-1": 37, "speed_km_per_s": 4.3, "lifetime_ps": 10, "percent_of_heat": 1.5}], "heat_capacity_weighted_anharmonic_linewidth_percent_of_frequency": 3.2, "cubic_forces_at_classical_thermal_displacements_percent_of_harmonic": 15, "four_phonon_percent_of_heat_carrying_phonons_scattering": 14, "tunnelling_percent_of_conductivity": 14}, "ground_state": {"method": "r²SCAN", "program": "dft", "energy_above_hull_meV_per_atom": 115, "magnetic_order": "none"}, "notes_on_the_results": {"notes": ["The conductivity would be 16% higher without four-phonon scattering, and 1% lower in the relaxation-time approximation.", "Our own correction for the longest sound waves, which phono3py's mesh samples poorly, gives 10% of the conductivity.", "Tunnelling isn't calculated again for the mean values without four-phonon scattering, with one isotope of each element and in grains, but is held at 0.89 W/(m K).", "By the fitted force constants, the lowest optical mode at Γ is 147 cm⁻¹, moving the atoms mostly along c, with 98% of its kinetic energy on Zn; and the lowest mode of the waves that double the cell, at q = (0, 0, 3/2), is 73 cm⁻¹, moving the atoms mostly perpendicular to c, with 40% of its kinetic energy on O, 35% on Zn and 26% on Si.", "A separate calculation of its harmonic spectrum, by frozen waves, found no imaginary mode at its own wavevectors.", "The remaining notes are on the crystal's structure and ground state.", "Another structure of this formula, a measured one (COD 2106565) in space group C2/c, lies 88 meV per atom below the crystal."]}, "run_times": {"this_property": ["Drawing of randomly displaced supercells: 2 s on 4 vCPUs (AMD EPYC).", "r²SCAN single point, 144 runs: from 6 s (30 atoms, 12 k-points) to 24 s (50 atoms, 12 k-points) on 4 vCPUs (AMD EPYC), summing to 32 min.", "r²SCAN single point, 2 runs (50 atoms, 16 k-points): 8 to 9 s each on 16 vCPUs (AMD EPYC).", "r²SCAN DFPT permittivity and Born charges with their ground state (10 atoms, 100 k-points, further k-points of its own for the field's response): 5 s on 16 vCPUs (AMD EPYC).", "phono3py and FourPhonon, phonon Boltzmann transport with three-phonon scattering and randomly sampled four-phonon processes, after a fit of force constants to given forces (10 atoms, 1,089 three-phonon q-points): 4.0 min on 16 vCPUs (Intel Xeon).", "Together these used 3.3 vCPU-hours."]}}